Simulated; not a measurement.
{"property": "XPS core-level shifts at a defect", "host": "α-Al₂O₃", "formula": "Al2O3", "space_group": "R-3c", "defect": "C on a site of Al next to an interstitial O", "symbol": "C_Al–O_i(+1)", "charge": 1, "series": ["Core-level shifts of C in α-Al₂O₃", "Core-level shifts of the host's atoms around a guest on a site of Al next to an interstitial O in α-Al₂O₃"], "method": "Every value is calculated by DFT, and not measured, in the plane-wave PAW program VASP 6.6.1. The cell has 190 sites, on a lattice from r²SCAN in our DFT code, with one mean-value k-point, a cutoff of 410 eV and the PAW files Al_GW, C and O. The start is the lowest state of this charge in an earlier search of many sites, shapes and spins, in r²SCAN and HSE06. Its relaxation is in the meta-GGA r²SCAN, as a closed shell. That state's bonds, charges and core levels are used to choose at most three atoms, within 5.5 Å of the defect. On that structure, r²SCAN, the screened hybrid HSE06 and the GGA PBEsol give each one's binding energy as the difference of two total energies (ΔSCF), without and with a whole core hole. Its electron leaves the cell, the valence electrons relax, and the atoms and the other core electrons are held. The hole has no spin, and there is no spin–orbit coupling. Such an energy holds a constant of the PAW file, so only its shift is given, from a reference in the same supercell. Our own code aligns each cell with the perfect one by its far atoms' core levels, and takes out the potential of a charged defect's images, as Kumagai and Oba's point charges (Phys. Rev. B 89, 195205) in the crystal's calculated static permittivity. Bader charges are from critic2, with the smooth valence density summed in the whole density's basins, so they can differ from all-electron ones. The warm-ups start from neutral atoms' density, which in a charged cell draws a harmless warning from VASP's mixer (BRMIX).", "definitions": "A positive shift is to a higher binding energy. It's that between two peaks of one sample, with one Fermi level, in the limit of few defects. A defect that moves the Fermi level also moves all the peaks together, which isn't counted. A charged defect's own potential is counted, with no screening by free carriers or by a nearby defect of the other sign. The initial-state part is from the Kohn–Sham core level in the ground state, and the screening part is the rest, which is negative where the electrons screen the hole better than at the reference. The final state is the one that an SCF with a closed shell reached, and there are no satellites, widths or intensities. Few atoms lie beside a dilute defect, so a shift doesn't show that its peak could be seen. A small v is a vacancy.", "lab_check": "This method missed its lab check, whose mark was a mean miss of 25%. On 36 shifts of a host's atom with one or two known bonds changed, r²SCAN's mean miss was 0.63 eV, or 56% of the measured shifts' mean size (59% in HSE06 and 52% in PBEsol). Of the 34 that were measured at 0.3 eV or more, it gave 33 the right sign and 1 almost no shift, but it gave the smaller shift of Si–H in silicon the wrong sign. All are lines of O, C, Si, Ge or As, so no metal's line was checked, and none was measured at a lone defect in a bulk crystal. They are of the same bond at a surface, at an interface or in a film, where its strain, screening and charge differ. Our shift was too large in 13 of the 14 where our defect was charged (mostly O–H), and too small in 15 of the 22 where it was neutral. On 6 shifts between two forms of a guest, mostly in heavily doped or implanted samples, r²SCAN's mean miss was 2.55 eV (89%), with every sign right. Most of that miss is from two shifts in SiO₂ between forms of opposite charge, which it made about 2.5 times too large.", "known_error": "In our tests in r²SCAN, a cell about twice as large moved 35 shifts at 16 charged defects by a mean 0.02 eV (1.5% of their mean size) and at most 0.08, and 12 shifts at 6 neutral ones by a mean 0.04 eV (6%) and at most 0.15, at a deep defect in silicon. A cutoff of 600 eV with harder PAW files for the light elements moved 20 shifts by a mean 0.01 eV (0.7%). Like atoms' core levels in the perfect cells differ by up to 0.04 eV, and mostly by under 0.01, so a shift of under 0.1 eV means little. Searching 61 defects again, with three times the random moves, found a lower state at 7 of their 183 stable charges (4%).", "notes": ["In our tests on a few gas molecules, the frozen core of this PAW file for Al put two Al 2p shifts a mean 0.15 eV (12%) off all-electron ΔSCF's in PySCF."], "lines": [{"line": "C 1s", "atom": "C1", "which": "the defect's own C", "neighbours_in_r²SCAN": "4 O at 1.38 to 1.42 Å", "Bader_charge_in_r²SCAN_e": 2.12, "against": "the line of C_Al(+1) in the same crystal", "note": "With the hole in the reference the lowest empty level lies only 0.16 eV in r²SCAN and 0.14 eV in PBEsol above the highest filled one, at this k-point. So some charge may have fallen towards that hole, or another final state may lie close by, and this shift is less sure.", "shift_eV": {"r²SCAN": 0.14, "HSE06": -0.05, "PBEsol": 0.3}, "agreement_between_methods": "The three methods don't settle the sign, as at least one is within 0.1 eV of zero. They span 0.35 eV, or 214% of their mean size.", "parts_in_r²SCAN_eV": {"initial_state": 0.04, "screening": 0.1}, "alignment_and_images_included_in_r²SCAN_eV": 0.04, "reference_sites_in_r²SCAN": [{"neighbours": "3 O at 1.30 Å", "Bader_charge_e": 2.31}]}, {"line": "O 1s", "atom": "O2", "which": "part of the defect itself, on no site of O's own or sharing one", "neighbours_in_r²SCAN": "1 C at 1.41 Å and 1 O at 1.47 Å", "Bader_charge_in_r²SCAN_e": -0.55, "against": "the line of O in the perfect crystal", "shift_eV": {"r²SCAN": 2.74, "HSE06": 3.12, "PBEsol": 2.58}, "agreement_between_methods": "The three methods agree on the sign. They span 0.54 eV, or 19% of their mean size.", "parts_in_r²SCAN_eV": {"initial_state": 3.29, "screening": -0.55}, "alignment_and_images_included_in_r²SCAN_eV": 0.34, "reference_sites_in_r²SCAN": [{"neighbours": "4 Al at 1.86 to 1.97 Å", "Bader_charge_e": -1.67}]}, {"line": "Al 2p", "atom": "Al17", "which": "the Al whose bonds the defect changes most, or one of several such, which is on or near a site of its own, 3.8 Å from the nearest part of the defect", "neighbours_in_r²SCAN": "5 O at 1.81 to 1.94 Å", "Bader_charge_in_r²SCAN_e": 2.5, "against": "the line of Al in the perfect crystal", "shift_eV": {"r²SCAN": 0.8, "HSE06": 0.82, "PBEsol": 0.78}, "agreement_between_methods": "The three methods agree on the sign. They span 0.04 eV, or 5% of their mean size.", "parts_in_r²SCAN_eV": {"initial_state": 0.81, "screening": -0.01}, "alignment_and_images_included_in_r²SCAN_eV": 0.31, "reference_sites_in_r²SCAN": [{"neighbours": "6 O at 1.86 to 1.97 Å", "Bader_charge_e": 2.51}]}], "structure_in_r²SCAN": {"shape": "One C lies 0.80 Å from a 6-fold site of Al, with 4 O at 1.38 to 1.42 Å. One O lies 0.79 Å from a 6-fold site of Al, with 1 C at 1.41 Å and 1 O at 1.47 Å. Those two atoms are 1.41 Å apart. Of the host's other atoms, these have drawn apart: Al–O from 1.86 to 2.42 Å.", "largest_force_eV_per_Å": 0.04, "triplet_above_the_closed_shell_at_this_structure_and_k_point_eV": 3.46, "nearest_and_most_shifted_atoms": {"columns": "atom, x, y and z (Å from the defect's middle), Bader charge (e), and initial-state shift (eV; Al 2p, C 1s and O 1s) from its own site in the perfect crystal, or for one of the defect's own atoms from its reference", "rows": ["C1 -0.227 0.503 -0.436 +2.12 +0.04", "O2 0.228 -0.502 0.436 -0.55 +3.29", "O3 -0.656 1.514 0.403 -1.43 +2.05", "O4 -1.192 0.014 -1.347 -1.41 +2.62", "O5 0.739 1.105 -1.283 -1.38 +2.12", "O6 -0.755 -1.585 0.597 -0.94 +3.11", "O7 2.317 -0.128 0.630 -1.58 -1.36", "Al8 0.272 2.862 -0.670 +2.51 +0.64", "O9 1.096 -1.371 -1.732 -1.64 -0.79", "Al10 0.371 -2.861 1.517 +2.51 +0.44", "Al11 0.384 -0.138 -2.885 +2.50 +0.49", "O12 1.046 -1.537 2.760 -1.66 +0.27", "Al13 2.584 -1.356 -0.711 +2.52 -0.18", "O14 1.950 -2.668 0.613 -1.67 +0.17", "Al15 -2.172 -1.497 -0.673 +2.51 +0.62", "O16 -1.354 2.871 -1.563 -1.67 +0.40", "Al17 2.853 1.328 -2.449 +2.50 +0.81"]}, "references": {"C_Al(+1)": "One C lies 0.86 Å from a 6-fold site of Al, with 3 O at 1.30 Å."}, "primitive_cell_Å": ["-4.7596 0.0000 0.0000", "2.3798 -4.1219 0.0000", "-2.3798 1.3740 4.3321"], "supercell_matrix": [[-2, -3, -1], [0, 2, -1], [3, 0, -1]], "nearest_image_Å": 12.7}, "run_times": ["r²SCAN relaxation in VASP, with core levels and a triplet's single point, 2 runs (190 to 191 atoms): 694 to 1,363 s each on 16 vCPUs (AMD EPYC, Intel Xeon).", "r²SCAN relaxation of the perfect cell in VASP, with core levels and Bader charges (190 atoms): 284 s on 16 vCPUs (AMD EPYC).", "r²SCAN single point in VASP, and its Bader charges in critic2, 3 runs (190 to 191 atoms): 224 to 397 s each on 16 vCPUs (AMD EPYC).", "r²SCAN single points without a core hole and with each, in VASP, from a semilocal warm-up, 4 runs (190 to 191 atoms): 305 to 573 s each on 16 vCPUs (AMD EPYC).", "HSE06 single point without a core hole, in VASP, from a semilocal warm-up, 3 runs (190 to 191 atoms): 718 to 1,161 s each on 16 vCPUs (AMD EPYC, Intel Xeon).", "HSE06 single point with a core hole, in VASP, from a semilocal warm-up, 6 runs (190 to 191 atoms): 829 to 1,568 s each on 16 vCPUs (AMD EPYC, Intel Xeon).", "PBEsol single points without a core hole and with each, in VASP, from a semilocal warm-up, 4 runs (190 to 191 atoms): 150 to 550 s each on 16 vCPUs (AMD EPYC).", "PBEsol single point without a core hole, in VASP, from a semilocal warm-up (190 atoms): 63 s on 16 vCPUs (Intel Xeon)."]}